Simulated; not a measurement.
{"title": "BH₂* → BH* + H*, at the two atoms of one dimer (Si–BH₂ and Si–H) on Si(001)-2×1, strained by −3.0% in its plane", "sort": "decomposition of an adsorbed fragment", "process": "epitaxy on Si from the vapour, or its doping, pretreatment or contamination", "equation": "BH₂* → BH* + H*", "surface": "Si(001)-2×1, strained by −3.0% in its plane: rows of dimers, eight to a cell. It is clean but for the reacting site. The site is the two atoms of one dimer (Si and Si), of which the first bears BH₂ and the second H. In the equation, * marks a group on the surface.", "series": [{"series": "decomposition of an adsorbed fragment, as the strain changes (reaction: BH₂* → BH* + H*; crystal: Si; face: (001)-2×1; cover of the other sites: none; other atom's group: H; at the two atoms of one dimer (Si–BH₂ and Si–H))", "what_changes": "the strain", "here": "strained by −3.0% in its plane"}, {"series": "decomposition of an adsorbed fragment, as the reaction changes (crystal: Si; face: (001)-2×1; cover of the other sites: none; site: the two atoms of one dimer; other atom's group: H; strain: strained by −3.0% in its plane)", "what_changes": "the reaction", "here": "BH₂* → BH* + H*, at the two atoms of one dimer (Si–BH₂ and Si–H)"}, {"series": "decomposition of an adsorbed fragment, as the crystal changes (reaction: BH₂* → BH* + H*; face: (001)-2×1; cover of the other sites: none; site: the two atoms of one dimer; other atom's group: H; strain: strained by −3.0% in its plane)", "what_changes": "the crystal", "here": "Si, at the two atoms of one dimer (Si–BH₂ and Si–H)"}], "method": {"slab": "The slab has 7 atomic layers, and was built, before its strain, at the bulk's r²SCAN+rVV10 lattice constants. Its lowest two layers are held, as is the underside's ending of H. The top's reconstruction and cover were chosen, and weren't tested against others. For this record DFT relaxed all but the 64 held atoms of the slab's 148 (BSi₁₁₂H₃₅), in a periodic cell of 14.91 by 14.91 Å at 90° (2.22 nm²) that is 25 Å high.", "dft": "Plane-wave PAW DFT in our DFT code, with a cutoff of 510 eV (around which the plane waves fade out), the single k-point (0.25, 0.25), Gaussian smearing of 0.02 eV and a dipole correction. Structures were converged on r²SCAN+rVV10's own forces, to 0.03 eV/Å unless a doubt says otherwise, by our optimiser, in which a learned potential only chooses the next point. Each energy is then a single point with a search for lower electronic states, magnetic ones included. The values in HSE06-D3(BJ), rev-vdW-DF2 and RPBE are such single points on r²SCAN+rVV10's structures, and not those methods' own minima or saddles. RPBE has no dispersion term, so can put a state that dispersion binds, as it does a large adsorbed molecule, far too high.", "search": "Paths were searched with the potential PET-MAD (PET-MAD-S 1.6, learned from r²SCAN without spin), with D3(BJ) added. From 13 choices of reacting atoms it relaxed 109 poses with the bonds half made, tried to climb from 16 of them to saddles, and drove the bonds from 10 other starts, and found 7 paths, repeats included. The choices were of these sorts: the group's H moves to a surface Si atom that is two bonds from its site, and its B atom bonds to a surface Si atom that is bonded to its site; the group's H moves to a surface Si atom that is two bonds from its site, and its B atom bonds to a surface Si atom that is two bonds from its site; the group's H moves to a surface Si atom that is two bonds from its site, and its B atom bonds to a surface Si atom that is three or more bonds from its site; the group's H moves to a surface Si atom that is three or more bonds from its site, and its B atom bonds to a surface Si atom that is bonded to its site; the group's H moves to a surface Si atom that is three or more bonds from its site, and its B atom bonds to a surface Si atom that is two bonds from its site; the group's H moves to a surface Si atom that is three or more bonds from its site, and its B atom bonds to a surface Si atom that is three or more bonds from its site. 2 of the lowest paths were then tried in DFT. The record gives one that runs downhill from the gas if there is one, and otherwise the lowest, preferring those without side reactions. Each saddle has a negative curvature in DFT, and was followed down on both sides. A lower path, or another reaction altogether, may exist.", "zero_point_terms": "They are harmonic, from the vibrations of 12 atoms at and around the reacting bonds, with all the others held. Each is for r²SCAN+rVV10's own states, and needn't suit a method whose value is between others.", "warnings": "The optimiser's points go through the program's interface for dynamics, which can warn of a trajectory's energy whenever the search jumps to an unrelated structure. A real change of electronic state at a given structure shows against its single point, and is then listed as a doubt."}, "known_errors": ["This sort of step missed our check against measurements. Against a barrier that we estimated from the measured lifetime of SiH₃ on Si(001) and an assumed prefactor, with zero-point terms added and the lowest of our mechanisms, r²SCAN+rVV10 was 0.34 eV too low (36% of its size). On the same structures the error was 0.34 eV (37%) in HSE06-D3(BJ), 0.53 eV (56%) in rev-vdW-DF2, 0.40 eV (43%) in RPBE.", "In 94 random steps of this kind, a second search with two to four times the tries found a path more than 0.1 eV lower, or one with no barrier, in 6, where barriers averaged 1.0 eV. Six slower ones hadn't ended, and neither search can find a mechanism that wasn't among its routes.", "On our structures, mostly of non-metals, VASP's single points repeated 133 of r²SCAN+rVV10's barriers to 0.008 eV on average (1% of their mean size), and 159 reaction energies to 0.012 eV (1%). A finer k-mesh moved such values by under 0.01 eV on average (under 1%), and by 0.17 eV at most.", "Energies are electronic ones, extrapolated to no smearing, with no zero-point, thermal or entropy terms and no spin–orbit coupling. They hold for this slab and coverage, and the slab's size wasn't varied for this case."], "doubts": ["Some of these results are doubtful; see the notes after them."], "reacting_bonds": {"site_and_mechanism": "the group's H moves to a surface Si atom that is three or more bonds from its site, and its B atom bonds to a surface Si atom that is two bonds from its site", "bonds_to_form": ["H147–Si10", "B146–Si15"], "bonds_to_break": ["B146–H147"]}, "outcome": "One saddle was found on the path.", "values": [{"quantity": "barrier"}, {"quantity": "reverse barrier"}, {"quantity": "reaction energy", "definition": "The energy of the path's end less that of the surface before the step. It's negative where the step releases energy. The product is the minimum in which this path ends, relaxed again from a start with unpaired spins, and may not be the lowest.", "eV": {"r²SCAN+rVV10": -0.48, "HSE06-D3(BJ)": -0.32, "rev-vdW-DF2": -0.14, "RPBE": -0.13}, "agreement": "The slab's 3 methods with dispersion agree on the sign, and span 0.34 eV, or 71% of r²SCAN+rVV10's value. RPBE, without dispersion, has the same sign as r²SCAN+rVV10.", "zero_point_term_to_add_eV": {"r²SCAN+rVV10": 0.0}}, {"quantity": "reaction energy to the lowest product found", "definition": "The same equation's energy, to the lowest product of a separate search over sites and conformers, which was built by rule and relaxed by DFT. No path to that product was calculated. This case's series take this value. Its route or site, before it relaxed: the group's B atom bridges to a Si atom of the next dimer along the row, and what it loses takes that dimer's other atom. In it Si15 is bonded to B146, Si16, Si31 and Si27; Si16 is bonded to H147, Si28, Si32 and Si15; B146 is bonded to H148, Si11, Si15 and Si27; H147 is bonded to Si16.", "eV": {"r²SCAN+rVV10": -0.76, "HSE06-D3(BJ)": -0.66, "rev-vdW-DF2": -0.63, "RPBE": -0.63}, "agreement": "The slab's 3 methods with dispersion agree on the sign, and span 0.13 eV, or 17% of r²SCAN+rVV10's value. RPBE, without dispersion, has the same sign as r²SCAN+rVV10."}], "notes": ["HSE06-D3(BJ)'s values are less sure, since the program warned of the surface before the step, the saddle and the path's end (dispersion reference change)."], "states": {"about": "All of these are r²SCAN+rVV10's, unless a key names another method. An atom's number is its place in the cell, and a bonded neighbour is any atom within about 1.3 times the sum of the covalent radii, which at a saddle can be a mere contact. Energies count from the surface before the step, with any arriving gas far away. An imaginary wavenumber is from DFT's curvature along a direction that the optimiser's model gave, so its size is a lower limit. Stiff vibrations are the harmonic ones above 1300 cm⁻¹, of the atoms around the reacting bonds alone. Bader's charges are left out where their basins were doubtful, and on a slab with covalent bonds between like atoms, where their signs can mislead. Löwdin's are on another scale, and are too positive by the electrons that their orbitals miss, as their mean shows. Atoms' moments are Hirshfeld's. A slab's gap and edges are those of the whole thin slab at its k-points, surface states and underside included, so they aren't the material's own. Those points omit Γ, so they can overstate even the slab's gap, and serve only to compare states. The dipole is the whole cell's, and is positive where its positive end is on top.", "in_order": [{"state": "the surface before the step", "is": "a minimum", "energy_eV": 0.0, "lengths_Å": {"H147–Si10": 4.12, "B146–Si15": 2.29, "B146–H147": 1.2}, "stiff_vibrations_per_cm": [2292, 2587], "bonded_neighbours_Å": {"Si10": "Si22 2.30, Si26 2.30, Si9 2.34", "Si15": "B146 2.29, Si27 2.35, Si31 2.35, Si16 2.37", "B146": "H147 1.20, H148 1.24, Si11 2.00, Si27 2.11, Si15 2.29", "H147": "B146 1.20"}, "loewdin_charges_e": {"Si10": 0.26, "Si15": 0.37, "B146": -0.55, "H147": 0.09, "mean of all atoms": 0.04}, "gap_eV": {"r²SCAN+rVV10": 0.9, "HSE06-D3(BJ)": 1.3}, "band_edges_from_the_vacuum_eV": {"r²SCAN+rVV10": {"highest_filled": -5.4, "lowest_empty": -4.5}, "HSE06-D3(BJ)": {"highest_filled": -5.59, "lowest_empty": -4.28}}, "dipole_e_Å": -0.25}, {"state": "the path's start", "is": "a minimum", "energy_eV": 0.0, "lengths_Å": {"H147–Si10": 4.12, "B146–Si15": 2.29, "B146–H147": 1.2}}, {"state": "the saddle", "is": "a saddle", "energy_eV": 1.82, "lengths_Å": {"H147–Si10": 1.65, "B146–Si15": 3.56, "B146–H147": 1.91}, "angles_deg": {"B146–H147–Si10": 147, "H147–B146–Si15": 139}, "imaginary_wavenumber_per_cm": 724, "stiff_vibrations_per_cm": [1346, 2692], "bonded_neighbours_Å": {"Si10": "H147 1.65, Si26 2.29, Si22 2.31, Si9 2.63", "Si15": "Si31 2.30, Si16 2.33, Si27 2.33", "B146": "H148 1.19, Si11 1.92, Si27 2.22", "H147": "Si10 1.65"}, "loewdin_charges_e": {"Si10": 0.19, "Si15": 0.26, "B146": -0.27, "H147": -0.04, "mean of all atoms": 0.04}, "gap_eV": {"r²SCAN+rVV10": 0.46, "HSE06-D3(BJ)": 0.77}, "dipole_e_Å": -0.24}, {"state": "the path's end", "is": "a minimum", "energy_eV": -0.48, "lengths_Å": {"H147–Si10": 1.49, "B146–Si15": 1.98, "B146–H147": 4.13}, "stiff_vibrations_per_cm": [2167, 2560], "bonded_neighbours_Å": {"Si10": "H147 1.49, Si22 2.33, Si26 2.33, Si9 2.39", "Si15": "B146 1.98, Si16 2.36, Si31 2.38, Si27 2.42", "B146": "H148 1.20, Si11 1.98, Si15 1.98, Si27 2.13", "H147": "Si10 1.49"}, "loewdin_charges_e": {"Si10": 0.17, "Si15": 0.24, "B146": -0.55, "H147": -0.04, "mean of all atoms": 0.04}, "moments_muB": {"cell": 0.0, "Si16": -0.57, "Si9": 0.57}, "gap_eV": {"r²SCAN+rVV10": 0.84, "HSE06-D3(BJ)": 1.17}, "dipole_e_Å": -0.19}]}, "structures": {"about": "Positions in Å of the reacting groups and the atoms that hold them, with the vacuum along +z. The slab is periodic in its plane, so two bonded atoms may be printed a cell apart. The minima and saddles are r²SCAN+rVV10's.", "the path's start": "Si9 0.55 7.46 15.51; Si10 2.75 7.46 14.72; Si11 8.27 7.55 15.24; Si15 8.44 11.08 14.90; Si16 10.73 11.16 15.52; Si22 3.63 5.47 13.97; Si26 3.66 9.45 14.00; Si27 7.57 9.27 13.67; Si31 7.54 13.09 14.06; B146 7.37 9.26 15.77; H147 6.19 9.37 15.93; H148 8.09 9.96 16.49", "the saddle": "Si9 0.89 7.50 15.64; Si10 3.45 7.53 15.02; Si11 8.10 7.27 15.22; Si15 8.46 11.22 14.73; Si16 10.65 11.18 15.51; Si22 3.70 5.51 13.92; Si26 3.62 9.48 13.82; Si27 7.38 9.30 13.97; Si31 7.52 13.17 13.98; B146 6.65 8.36 15.84; H147 4.86 7.69 15.84; H148 6.30 9.18 16.62", "the path's end": "Si9 0.79 7.46 15.17; Si10 3.17 7.46 15.18; Si11 8.23 7.64 15.28; Si15 8.15 11.04 15.26; Si16 10.51 11.14 15.13; Si22 3.63 5.52 13.97; Si26 3.67 9.40 13.97; Si27 7.56 9.33 13.66; Si31 7.53 13.02 14.10; B146 7.29 9.32 15.77; H147 3.70 7.46 16.57; H148 6.10 9.30 15.91"}, "notes_on_the_results": {"doubts": ["A further relaxation, which began with an unpaired electron on each lone dangling bond, lowered the path's end by 0.41 eV in r²SCAN+rVV10, and the values use that form. The way to it wasn't calculated, and any other state with two such bonds may be too high by about as much.", "As relaxed, the surface differs from the surface as it was built and described: it has gained 1 Si–B bond.", "The program warned of the lowest product in HSE06-D3(BJ) (dispersion reference change)."]}, "run_times": ["relaxations with the learned potential PET-MAD and D3(BJ) (148 atoms): 49 s on 8 vCPUs (AMD EPYC).", "r²SCAN+rVV10 relaxation in our DFT code, with the learned potential PET-MAD choosing the steps, 9 runs (148 to 150 atoms): 61 to 622 s each on 16 vCPUs (AMD EPYC, Intel Xeon).", "r²SCAN+rVV10 single point in our DFT code, with a search for lower electronic states, 11 runs (148 atoms): 172 to 329 s each on 16 vCPUs (AMD EPYC, Intel Xeon).", "search for the step's paths with the learned potential PET-MAD and D3(BJ) (148 atoms): 2,329 s on 16 vCPUs (Intel Xeon).", "r²SCAN+rVV10 search for saddles and their ends in our DFT code, with the learned potential PET-MAD choosing the steps (148 atoms): 1,233 s on 16 vCPUs (AMD EPYC).", "rev-vdW-DF2 single point in our DFT code, with a search for lower electronic states, 2 runs (148 atoms): 106 to 114 s each on 16 vCPUs (AMD EPYC, Intel Xeon).", "RPBE single point in our DFT code, with a search for lower electronic states, 2 runs (148 atoms): 66 to 71 s each on 16 vCPUs (AMD EPYC).", "HSE06-D3(BJ) single point in our DFT code, with a search for lower electronic states (148 atoms): 18 s on one H200.", "rev-vdW-DF2 single points on 2 structures in our DFT code, with a search for lower electronic states (148 atoms): 446 s on 16 vCPUs (Intel Xeon).", "RPBE single points on 2 structures in our DFT code, with a search for lower electronic states (148 atoms): 227 s on 16 vCPUs (Intel Xeon).", "HSE06-D3(BJ) single points on 2 structures in our DFT code, with a search for lower electronic states (148 atoms): 6,702 s on 16 vCPUs (Intel Xeon).", "r²SCAN+rVV10 force constants by finite differences in our DFT code, 3 runs (148 atoms): 1,216 to 8,959 s each on 16 vCPUs (AMD EPYC, Intel Xeon).", "search for the lowest product with the learned potential PET-MAD and D3(BJ) (148 atoms): 581 s on 16 vCPUs (AMD EPYC).", "HSE06-D3(BJ) single point in our DFT code, with a search for lower electronic states (148 atoms): 697 s on 16 vCPUs (AMD EPYC)."]}